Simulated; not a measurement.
{"formula": "PuHI2", "space_group": "R3m", "property": "one free layer's structure and bands, and the energy to peel it off the crystal", "method": {"name": "r²SCAN+rVV10, with HSE06 for the gap that is marked so", "program": "dft", "known_error": "Layers with moments or a Hubbard U are all but untested against measurement, and in our tests of r²SCAN+rVV10 on others its exfoliation energies lay within the wide scatter of measurements for three crystals and 35% under the one measurement for a fourth, the gaps of 11 monolayers were on average a fifth narrower than tunnelling spectra give on a substrate (which itself narrows them), and the ionisation energies of three dichalcogenides were within 0.15 eV of the usual values on a substrate, so that with the narrow gaps their affinities came out 0.4 to 0.6 eV too large, while wide-gap BN's ionisation energy was 1.5 eV too small. Those tests were all without HSE06."}, "notes": ["The gap is called direct or indirect in the zone of the layer's magnetic cell.", "The f electrons may fill other orbitals in each run in HSE06 or with spin–orbit coupling, which isn't checked, so those gaps are less sure.", "The layer's other figures leave out spin–orbit coupling.", "The free layer keeps the order of spins that it has within the crystal, and no other was tried.", "The crystal's spins or orbitals distort it. The bulk structure given here averages that out, but the layer keeps it, and its strain and contacts are counted from the distorted crystal.", "The shortest contact between the crystal's layers is I–I.", "The layer was relaxed with about 14 Å of vacuum between its images, keeping its symmetry, and wasn't tested for distortions or unstable vibrations. Its cell is converged to about 0.3% by its stress, with any steps made between relaxations in fixed cells.", "The space group and the ground state are the bulk crystal's, as are the sizes of the errors in the later notes, though their warnings about the method hold for the layer too.", "The remaining notes are on the crystal's structure and ground state.", "A partly filled 5f shell has several states in r²SCAN, and a calculation can end in one that is up to 0.1 eV per atom above the lowest, with another gap and another ranking of the magnetic orders.", "r²SCAN puts the filled 5f levels of plutonium too high and the empty ones too low, so the real gap may be much wider than r²SCAN's, as it was by 1.5 to 2 eV in our tests of three dioxides.", "With spin–orbit coupling a gap in r²SCAN+rVV10 is usually too narrow, so it needn't be nearer the real one than the gap without.", "r²SCAN+rVV10 can choose the wrong magnetic order, or give one to a crystal that really has none."], "caution": "Some of these results are doubtful; see the notes after them.", "values": {"exfoliation_energy_meV_per_Å2": 15.1, "exfoliation_energy_meV_per_atom": 54, "layer_band_gap_eV": 0.69, "layer_gap_is_direct": true, "layer_valence_top_at": "S", "layer_conduction_bottom_at": "S", "layer_band_gap_hse06_eV": 2.87, "layer_band_gap_with_spin_orbit_eV": 0.53, "layer_ionisation_energy_eV": 5.36, "layer_electron_affinity_eV": 4.66, "layer_magnetic_order": "antiferromagnetic", "layer_thickness_between_outermost_nuclei_Å": 4.3, "layer_strain_when_freed_percent": 0.0, "layer_spacing_in_the_crystal_Å": 7.75, "shortest_contact_between_layers_Å": 4.17}, "structure": {"free_layer": {"layer_group_in_its_standard_setting": "p-6m2", "cell": {"a": 4.069, "b": 7.046, "gamma": 90.0}, "columns": ["element", "x", "y", "height_Å", "moment_within_its_sphere_μB"], "atoms": [["Pu", 0.0, 0.6667, 0.0, -4.42], ["Pu", 0.5, 0.1667, 0.0, 4.42], ["H", 0.0, 0.3321, 0.0, 0.0], ["H", 0.5, 0.8321, 0.0, 0.0], ["I", 0.0, 0.0021, -2.152, -0.01], ["I", 0.5, 0.5021, -2.152, 0.01], ["I", 0.0, 0.0021, 2.152, -0.01], ["I", 0.5, 0.5021, 2.152, 0.01]], "relaxed_in": "r²SCAN+rVV10"}, "bulk_crystal": {"cell": {"a": 4.068, "c": 23.235}, "sites": [["Pu", "3a", 0, 0, 0], ["H", "3a", 0, 0, 0.3333], ["I", "3a", 0, 0, 0.5741], ["I", "3a", 0, 0, 0.7591]], "relaxed_in": "r²SCAN+rVV10", "starting_structure": "a calculated one from the Alexandria database"}}, "ground_state": {"method": "r²SCAN+rVV10", "program": "dft", "energy_above_hull_meV_per_atom": 0, "magnetic_order": "antiferromagnetic"}, "notes_on_the_results": {"notes": ["Where the edges lie is less sure than the gap, since other valleys may come close.", "In HSE06, by the DFT code, at the same positions and without spin–orbit coupling, the layer's gap is 2.87 eV. The crystal's gap in HSE06 is 2.82 eV.", "In the DFT code's r²SCAN+rVV10, the layer's gap is 0.53 eV with spin–orbit coupling and 0.69 eV without. The gaps alone don't show whether it has inverted the bands. The run with the coupling was started with the spins along the layer's normal.", "The cell given is the layer's magnetic one, with 2 times the area of its chemical cell.", "The layer keeps about the crystal's gap, which suggests that its f electrons fill the same orbitals. If they don't, the exfoliation energy may be far off.", "The remaining notes are on the crystal's structure and ground state.", "The ground state's moments on plutonium are the spins alone, without the orbital moments that spin–orbit coupling brings. The real moments on plutonium, and their order, may be quite different, or they may vanish.", "In its magnetic order, a distortion shifts atoms by up to 0.01 Å, which is averaged out in the structure that is given."]}, "run_times": {"this_property": ["r²SCAN+rVV10 single point, 3 runs (8 atoms, 200 k-points, spin-polarised): 72 s to 3.1 min each on 16 vCPUs, summing to 6.4 min.", "r²SCAN+rVV10 single point, 2 runs (8 atoms, 40 k-points, spin-polarised, cell with vacuum): 2.2 min each on 4 vCPUs (AMD EPYC).", "r²SCAN+rVV10 relaxation in a fixed cell, 3 runs (8 atoms, 40 k-points, spin-polarised, cell with vacuum, 5 steps): 89 s to 1.7 min each on 16 vCPUs, summing to 4.9 min.", "r²SCAN+rVV10 single point with band energies, 4 runs (8 atoms, 40 k-points, spin-polarised, cell with vacuum): from 44 s (bands at 17 k-points) to 59 s (bands at 73 k-points) on 16 vCPUs, summing to 3.5 min.", "r²SCAN+rVV10 single point with band energies (8 atoms, 24 k-points, bands at 12 k-points, spin-polarised, cell with vacuum): 2.0 min on 4 vCPUs (AMD EPYC).", "HSE06 single point with band energies, 3 runs (8 atoms, spin-polarised): from 2.8 min to 5.8 min (both of those: 45 k-points, bands at 4 k-points) on 16 vCPUs (AMD EPYC), summing to 14 min.", "HSE06 single point with band energies (8 atoms, 18 k-points, bands at 2 k-points, spin-polarised): 15 min on 32 vCPUs (AMD EPYC).", "PBEsol+U single point, 4 runs (8 atoms, spin-polarised): from 8 s to 18 s (both of those: 12 k-points) on 4 vCPUs, summing to 50 s.", "PBEsol+U search for the lowest filling of the orbitals, 2 runs (8 atoms, spin-polarised, light settings): 78 s (12 k-points) and 91 s (6 k-points, cell with vacuum) on 4 vCPUs.", "r²SCAN+rVV10+SOC single point with band energies, 2 runs (8 atoms, 24 k-points, cell with vacuum): 7.0 min (with a search for the band edges over many further k-points) and 8.3 min (bands at 12 k-points) on 16 vCPUs (AMD EPYC).", "Together these used 21 vCPU-hours."]}}